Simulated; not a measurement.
{"formula": "NH4CsF2", "space_group": "Pnma", "property": "band gap", "method": {"name": "HSE06, without phonons or spin–orbit coupling, but for the values that name the coupling", "program": "dft"}, "notes": ["HSE06's band edges were sought on its k-mesh, at points where the ground state's bands lie at or near their edges, and where its own levels pointed to a narrower gap. So a place that symmetry doesn't fix is usually taken from those bands, and is only rough.", "Coordinates of k are in the reciprocal axes of the conventional cell."], "values": {"band_gap_eV": 7.72, "gap_type": "indirect", "valence_top_at": "near k = (0.03, 0.43, 0)", "conduction_bottom_at": "Γ", "least_direct_gap_eV": 7.86, "least_direct_gap_at": "Γ", "band_gap_with_spin_orbit_eV": 7.71}, "structure": {"cell": {"a": 7.189, "b": 4.139, "c": 13.622}, "sites": [["Cs", "4c", 0.1084, 0.25, 0.1444], ["N", "4c", 0.3574, 0.25, 0.8934], ["H", "4c", 0.2658, 0.25, 0.8331], ["H", "4c", 0.4895, 0.25, 0.8639], ["H", "8d", 0.1698, 0.545, 0.4361], ["F", "4c", 0.1365, 0.25, 0.7398], ["F", "4c", 0.2593, 0.25, 0.4984]], "relaxed_in": "r²SCAN", "starting_structure": "a calculated one from the Materials Project"}, "ground_state": {"method": "r²SCAN", "program": "dft", "energy_above_hull_meV_per_atom": 0, "band_gap_eV": 6.46, "magnetic_order": "none"}, "notes_on_the_results": {"notes": ["The gap with spin–orbit coupling is HSE06's, less the 0.01 eV that the coupling takes from the gap in r²SCAN on this structure."], "on_the_method": {"known_error": "In our tests on 19 halides to which it gave over 6 eV, HSE06 was 2 eV narrower than the measured gap on average."}}, "run_times": {"this_property": ["HSE06 single point with band energies (32 atoms, 18 k-points, bands at 7 k-points): 50 s on 16 vCPUs (Intel Xeon).", "r²SCAN+SOC single point with band energies (32 atoms, 24 k-points, with a search for the band edges over many further k-points): 25 s on 16 vCPUs (AMD EPYC).", "Together these used 20 vCPU-minutes.", "Of these, the runs added for a study of the band edges with spin–orbit coupling (methods run: r²SCAN+SOC) used 6.7 vCPU-minutes.", "A calculation may also rest on runs that weren't added for it."]}}